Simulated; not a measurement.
{"subject": "Diffusion of Ta in place of Si, with one Si vacancy, along the Σ11 (113)[1-10] symmetric tilt boundary of CoSi2 (fluorite)", "series": ["Vacancies, alone or with a guest, diffusing along the Σ11 (113)[1-10] symmetric tilt boundary of CoSi2 (fluorite), in which the moving element changes", "Diffusion of Ta in place of Si, with one Si vacancy, along grain boundaries of CoSi2 (fluorite), in which the boundary changes"], "method": "Plane-wave PAW r²SCAN, at a cutoff of 510 eV, with no spin–orbit coupling, zero-point energy, tunnelling or entropy. The periodic cell has 180 sites and one defect, 8.4 Å from its images. Its size is fixed, as are the atoms at its second boundary, 12.1 Å away. The perfect crystal's cell has 96 sites, and meshes that are about as dense. A learned potential proposed the defect's forms and the hops between them, some of several atoms at once, within about 4.5 Å of the boundary. An optimiser of ours then relaxed on r²SCAN's forces the forms that might be lowest, and the forms and saddles of the lowest routes, aiming at 0.03 eV/Å, on 4 k-points and with a Gaussian smearing of 0.25 eV. Those runs had no spin. It passed by those of the host's hops that the potential, corrected by the case's DFT results, put about 0.3 eV or more under their route's top. Hops in which atoms pass from site to site in a ring round the cell, or that take an antisite about half its width from the rest of the defect, were left out. Each relaxed hop was traced from end to end, in steps that move no atom by more than about 1 Å, so a short one may have no points but its ends and its top. No frequencies were calculated. Each energy is a single point on 25 k-points, with a search for lower electronic states, extrapolated from a smearing of 0.15 eV. There the program solves a few k-points and interpolates to the rest, and the search's trials take a coarser mesh. The other methods are such single points on r²SCAN's deciding structures, on 25 k-points, scaled to their own volume of CoSi2: PBEsol (390 eV, lengths × 0.9993) and RPBE (390 eV, lengths × 1.0144). Lengths, charges and moments are r²SCAN's. A route is a chain of hops that carries Ta on without end, at least partly along the named direction, and its migration barrier is its highest point over that defect's lowest form. A guest and its vacancy or extra atom travel together, within about half the cell's width, so routes on which they part are left out. Of the host's atoms only Si was sent from site to site, so forms and routes with antisites weren't sought, though any that turned up count. They could raise or lower the barrier. Each migration barrier counts from the lowest state in its own cell, so where the boundary binds the mover it can have a higher one than the crystal and still carry more.", "known_errors": "In random cases without a gap, a second search, twice as hard and on another potential, changed the easiest direction's value by 0.03 eV on average (2% of the mean value), and by over 0.1 eV in 4 of 32, and the other direction's by 0.02 eV on average (1% of the mean value), and by over 0.1 eV in 3 of 32. In tests, mostly of metals' grain boundaries, a new search in a cell of about twice the area changed the easiest direction's value by 0.15 eV on average (8% of the mean value), and by over 0.1 eV in 7 of 12, and the other direction's by 0.13 eV on average (6% of the mean value), and by over 0.1 eV in 3 of 11. One ordered boundary or interface at 0 K isn't a real one, which is more disordered and has many routes. ", "lab_check": "Too few measurements could be compared to pass or fail our migration barriers in conducting compounds. The mean error of r²SCAN was 1.56 eV for 3 loosely measured activation energies of guests in films of TiN (205% of their size, with all of ours too high). Such measurements disagree widely, and a film may have open gaps between its grains.", "clean_boundary": {"method": "r²SCAN", "crystal": "fluorite", "sigma": 11, "disorientation_deg": 50.48, "energy_J_m2": 1.024, "excess_volume_A": 0.06, "roomiest_hole_radius_A": 2.29, "roomiest_hole_radius_in_the_bulk_A": 2.3, "repeat_in_coincidence_cells": 2, "found_by": "A search of 2,272 trials on interatomic potentials, ranked by the learned PET-MAD, varied the grains' slide, the boundary's number of atoms and its repeat, at the crystal's composition. r²SCAN relaxed the lowest candidates, and this is the lowest of those that ended soundly, or the simplest that ties with it."}, "doubts": ["At the boundary a lone Si vacancy's lowest form has antisites in r²SCAN. Those weren't sought systematically beside the guest, so the pair may be only metastable, and its values don't compare with that vacancy's."], "in_the_perfect_crystal": [{"defect": "Ta in place of Si, with one Si vacancy", "searched": {"PET-MAD": {"starts": 109, "forms": 17, "paths": 57}, "r²SCAN": {"forms": 3, "paths": 2}}, "forms": [{"form": "A", "Ta": {"neighbours_A": {"Co": [2.38, 2.38, 2.38, 2.39], "Si": [2.68, 2.68, 2.68, 2.74, 2.74, 2.74]}, "next_atom_beyond_those_A": 3.67, "Voronoi_volume_A3": 14.5, "from_the_nearest_Si_site_A": 0.12, "Bader_charge_e": 1.37}, "emptiest_Si_site_before_it_was_emptied": {"neighbours_A": {"Co": [2.3, 2.3, 2.3, 2.3], "Si": [2.66, 2.66, 2.66, 2.66, 2.66, 2.66]}, "next_atom_beyond_those_A": 3.76, "Voronoi_volume_A3": 13.5}, "nearest_atom_to_that_site_now_A": 2.09, "Ta_to_that_A": 4.48, "over_the_lowest_form_eV": {"r²SCAN": 0.0}}, {"form": "B", "Ta": {"neighbours_A": {"Co": [2.35, 2.36, 2.38, 2.38], "Si": [2.69, 2.69, 2.7, 2.71, 2.73, 2.73]}, "next_atom_beyond_those_A": 3.7, "Voronoi_volume_A3": 14.4, "from_the_nearest_Si_site_A": 0.07, "Bader_charge_e": 1.36}, "emptiest_Si_site_before_it_was_emptied": {"neighbours_A": {"Co": [2.3, 2.3, 2.3, 2.3], "Si": [2.66, 2.66, 2.66, 2.66, 2.66, 2.66]}, "next_atom_beyond_those_A": 3.76, "Voronoi_volume_A3": 13.5}, "nearest_atom_to_that_site_now_A": 2.15, "Ta_to_that_A": 3.7, "over_the_lowest_form_eV": {"r²SCAN": 0.38}}, {"form": "C", "Ta": {"neighbours_A": {"Co": [2.34, 2.34, 2.41, 2.41], "Si": [2.72, 2.72, 2.72, 2.72, 2.82]}, "next_atom_beyond_those_A": 3.63, "Voronoi_volume_A3": 15.8, "from_the_nearest_Si_site_A": 0.21, "Bader_charge_e": 1.35}, "emptiest_Si_site_before_it_was_emptied": {"neighbours_A": {"Co": [2.3, 2.3, 2.3, 2.3], "Si": [2.66, 2.66, 2.66, 2.66, 2.66, 2.66]}, "next_atom_beyond_those_A": 3.76, "Voronoi_volume_A3": 13.5}, "nearest_atom_to_that_site_now_A": 2.11, "Ta_to_that_A": 2.44, "over_the_lowest_form_eV": {"r²SCAN": 0.51}}], "main_hops": [{"hop": 1, "between_forms": ["C", "C"], "atoms_that_move_A": [["Ta", 2.23]], "Ta_at_the_top": {"neighbours_A": {"Co": [2.3, 2.3]}, "next_atom_beyond_those_A": 3.0, "Voronoi_volume_A3": 17.2, "Bader_charge_e": 1.34}, "top_over_its_two_ends_eV": {"r²SCAN": [1.34, 1.34]}, "top_over_the_lowest_form_eV": {"r²SCAN": 1.85}}, {"hop": 2, "between_forms": ["B", "C"], "atoms_that_move_A": [["Si", 2.75]], "Si_at_the_top": {"neighbours_A": {"Co": [2.1, 2.1]}, "next_atom_beyond_those_A": 2.7, "Voronoi_volume_A3": 15.8, "Bader_charge_e": 0.79}, "top_over_its_two_ends_eV": {"r²SCAN": [1.8, 1.68]}, "top_over_the_lowest_form_eV": {"r²SCAN": 2.18}}], "lowest_route_in_any_direction": {"hops_in_a_repeat": 10, "repeat_A": 5.32, "highest_hop": 2, "migration_barrier_eV": {"r²SCAN": 2.18, "PBEsol": 1.99, "RPBE": 1.92}}}], "at_the_boundary": [{"defect": "Ta in place of Si, with one Si vacancy", "searched": {"PET-MAD": {"starts": 700, "forms": 337, "paths": 465}, "r²SCAN": {"forms": 34, "paths": 28, "further_tops_looked_at": 8}}, "forms": [{"form": "A", "Ta": {"height_A": 0.2, "neighbours_A": {"Co": [2.48, 2.58, 2.59, 2.78, 2.94, 2.94], "Si": [2.59, 2.6, 2.79, 2.8, 2.85, 2.91, 3.12]}, "next_atom_beyond_those_A": 3.7, "Voronoi_volume_A3": 15.2, "from_the_nearest_Si_site_A": 0.95}, "emptiest_Si_site_before_it_was_emptied": {"height_A": 1.13, "neighbours_A": {"Co": [2.2, 2.22, 2.46, 2.47], "Si": [2.27, 2.46, 2.52, 2.63, 2.68, 2.71]}, "next_atom_beyond_those_A": 3.42, "Voronoi_volume_A3": 12.1}, "nearest_atom_to_that_site_now_A": 1.33, "Ta_to_that_A": 1.33, "over_the_lowest_form_eV": {"r²SCAN": 0.0}}, {"form": "B", "Ta": {"height_A": 1.3, "neighbours_A": {"Co": [2.41, 2.42, 2.42, 2.49], "Si": [2.62, 2.69, 2.82, 2.87, 2.88]}, "next_atom_beyond_those_A": 3.12, "Voronoi_volume_A3": 15.5, "from_the_nearest_Si_site_A": 0.25}, "emptiest_Si_site_before_it_was_emptied": {"height_A": 1.1, "neighbours_A": {"Co": [2.2, 2.21, 2.42], "Si": [2.24, 2.5, 2.52, 2.57, 2.84, 2.85]}, "next_atom_beyond_those_A": 3.49, "Voronoi_volume_A3": 13.2}, "nearest_atom_to_that_site_now_A": 1.71, "Ta_to_that_A": 2.34, "over_the_lowest_form_eV": {"r²SCAN": 1.83}}, {"form": "C", "Ta": {"height_A": 0.09, "neighbours_A": {"Co": [2.58, 2.75, 2.8, 3.06], "Si": [2.59, 2.59, 2.67, 2.69, 2.84, 2.87, 3.11]}, "next_atom_beyond_those_A": 3.27, "Voronoi_volume_A3": 15.9, "from_the_nearest_Si_site_A": 1.56}, "emptiest_Si_site_before_it_was_emptied": {"height_A": 0.04, "neighbours_A": {"Co": [2.28, 2.31, 2.34, 2.4], "Si": [2.57, 2.71, 2.73, 2.78, 2.81, 2.84]}, "next_atom_beyond_those_A": 3.5, "Voronoi_volume_A3": 14.8}, "nearest_atom_to_that_site_now_A": 1.56, "Ta_to_that_A": 1.56, "host_atoms_well_off_their_sites": 1, "over_the_lowest_form_eV": {"r²SCAN": 2.25}}, {"form": "D", "Ta": {"height_A": 2.25, "neighbours_A": {"Co": [2.42, 2.57, 2.71, 2.73, 2.93, 3.08], "Si": [2.52, 2.58, 2.6, 2.62, 2.81, 2.81, 3.03]}, "next_atom_beyond_those_A": 3.64, "Voronoi_volume_A3": 14.7, "from_the_nearest_Si_site_A": 1.49}, "emptiest_Si_site_before_it_was_emptied": {"height_A": 1.49, "neighbours_A": {"Co": [2.26, 2.41, 2.42, 2.43], "Si": [2.49, 2.52, 2.6, 2.63, 2.83]}, "next_atom_beyond_those_A": 3.09, "Voronoi_volume_A3": 13.7}, "nearest_atom_to_that_site_now_A": 1.98, "Ta_to_that_A": 1.98, "over_the_lowest_form_eV": {"r²SCAN": 2.37}}, {"form": "E", "Ta": {"height_A": 2.25, "neighbours_A": {"Co": [2.41, 2.64, 2.72, 2.73, 2.9, 3.1], "Si": [2.52, 2.53, 2.58, 2.6, 2.81, 2.83, 3.09]}, "next_atom_beyond_those_A": 3.62, "Voronoi_volume_A3": 14.8, "from_the_nearest_Si_site_A": 1.51}, "emptiest_Si_site_before_it_was_emptied": {"height_A": 1.38, "neighbours_A": {"Co": [2.3, 2.42, 2.45, 2.46], "Si": [2.54, 2.57, 2.6, 2.63, 2.86, 2.95]}, "next_atom_beyond_those_A": 3.6, "Voronoi_volume_A3": 14.2}, "nearest_atom_to_that_site_now_A": 2.03, "Ta_to_that_A": 2.03, "over_the_lowest_form_eV": {"r²SCAN": 2.42}}, {"form": "F", "Ta": {"height_A": 2.37, "neighbours_A": {"Si": [2.53, 2.57, 2.61, 2.64, 2.64, 2.69], "Co": [2.54, 2.56, 2.63, 2.69, 2.8, 3.05]}, "next_atom_beyond_those_A": 3.35, "Voronoi_volume_A3": 14.0, "from_the_nearest_Si_site_A": 1.7}, "emptiest_Si_site_before_it_was_emptied": {"height_A": 2.29, "neighbours_A": {"Co": [2.28, 2.29, 2.3, 2.64], "Si": [2.57, 2.6, 2.6, 2.68, 2.74, 2.75]}, "next_atom_beyond_those_A": 3.49, "Voronoi_volume_A3": 13.8}, "nearest_atom_to_that_site_now_A": 2.16, "Ta_to_that_A": 2.16, "host_atoms_well_off_their_sites": 1, "over_the_lowest_form_eV": {"r²SCAN": 2.43}}, {"form": "G", "Ta": {"height_A": 0.83, "neighbours_A": {"Si": [2.51, 2.55, 2.58, 2.59, 2.67, 2.78, 2.94, 2.96], "Co": [2.72, 2.73, 2.78, 2.89, 2.93]}, "next_atom_beyond_those_A": 3.72, "Voronoi_volume_A3": 15.2, "from_the_nearest_Si_site_A": 2.09}, "emptiest_Si_site_before_it_was_emptied": {"height_A": 1.13, "neighbours_A": {"Co": [2.2, 2.22, 2.46, 2.47], "Si": [2.27, 2.46, 2.52, 2.63, 2.68, 2.71]}, "next_atom_beyond_those_A": 3.42, "Voronoi_volume_A3": 12.1}, "nearest_atom_to_that_site_now_A": 2.13, "Ta_to_that_A": 4.66, "over_the_lowest_form_eV": {"r²SCAN": 2.65}}, {"form": "H", "Ta": {"height_A": 1.03, "neighbours_A": {"Co": [2.44, 2.47, 2.67, 2.78, 2.89, 3.05], "Si": [2.46, 2.54, 2.6, 2.62, 2.65, 2.67]}, "next_atom_beyond_those_A": 3.73, "Voronoi_volume_A3": 13.8, "from_the_nearest_Si_site_A": 1.88}, "emptiest_Si_site_before_it_was_emptied": {"height_A": 0.04, "neighbours_A": {"Co": [2.28, 2.31, 2.34, 2.4], "Si": [2.57, 2.71, 2.73, 2.78, 2.81, 2.84]}, "next_atom_beyond_those_A": 3.5, "Voronoi_volume_A3": 14.8}, "nearest_atom_to_that_site_now_A": 1.88, "Ta_to_that_A": 1.88, "over_the_lowest_form_eV": {"r²SCAN": 2.66}}, {"form": "I", "Ta": {"height_A": 0.39, "neighbours_A": {"Si": [2.48, 2.52, 2.53, 2.62, 2.62, 2.81, 3.04], "Co": [2.81, 2.89, 2.9, 2.94]}, "next_atom_beyond_those_A": 3.21, "Voronoi_volume_A3": 15.3, "from_the_nearest_Si_site_A": 2.07}, "emptiest_Si_site_before_it_was_emptied": {"height_A": 2.29, "neighbours_A": {"Co": [2.28, 2.29, 2.3, 2.64], "Si": [2.57, 2.6, 2.6, 2.68, 2.74, 2.75]}, "next_atom_beyond_those_A": 3.49, "Voronoi_volume_A3": 13.8}, "nearest_atom_to_that_site_now_A": 2.14, "Ta_to_that_A": 2.78, "over_the_lowest_form_eV": {"r²SCAN": 2.89}}], "main_hops": [{"hop": 1, "between_forms": ["B", "D"], "atoms_that_move_A": [["Ta", 1.91]], "Ta_at_the_top": {"height_A": 1.61, "neighbours_A": {"Co": [2.37, 2.5, 2.65, 3.03], "Si": [2.7, 2.74, 2.79, 2.85, 2.86, 2.87]}, "next_atom_beyond_those_A": 3.24, "Voronoi_volume_A3": 16.4}, "top_over_its_two_ends_eV": {"r²SCAN": [1.04, 0.5]}, "top_over_the_lowest_form_eV": {"r²SCAN": 2.87}}, {"hop": 2, "between_forms": ["C", "H"], "atoms_that_move_A": [["Ta", 3.18], ["Si", 0.95]], "Ta_at_the_top": {"height_A": 0.35, "neighbours_A": {"Co": [2.29, 2.39, 2.55, 2.67], "Si": [2.49, 2.62, 2.88]}, "next_atom_beyond_those_A": 3.11, "Voronoi_volume_A3": 16.1}, "top_over_its_two_ends_eV": {"r²SCAN": [1.09, 0.69]}, "top_over_the_lowest_form_eV": {"r²SCAN": 3.35}}, {"hop": 3, "between_forms": ["F", "E"], "atoms_that_move_A": [["Si", 2.69]], "Si_at_the_top": {"height_A": 1.39, "neighbours_A": {"Co": [2.24, 2.31, 2.61], "Si": [2.41, 2.77, 2.78], "Ta": [2.59]}, "next_atom_beyond_those_A": 3.14, "Voronoi_volume_A3": 16.1}, "top_over_its_two_ends_eV": {"r²SCAN": [0.92, 0.94]}, "top_over_the_lowest_form_eV": {"r²SCAN": 3.35}}, {"hop": 4, "between_forms": ["I", "G"], "atoms_that_move_A": [["Si", 2.67]], "Si_at_the_top": {"height_A": 1.93, "neighbours_A": {"Co": [2.18, 2.33, 2.66], "Si": [2.35, 2.58, 2.79], "Ta": [2.56]}, "next_atom_beyond_those_A": 2.96, "Voronoi_volume_A3": 14.9}, "top_over_its_two_ends_eV": {"r²SCAN": [0.78, 1.02]}, "top_over_the_lowest_form_eV": {"r²SCAN": 3.67}}], "lowest_route_along_[1-10]": {"hops_in_a_repeat": 14, "repeat_A": {"[1-10]": 7.52, "[33-2]": 0.0}, "highest_hop": 3, "migration_barrier_eV": {"r²SCAN": 3.35, "PBEsol": 3.11, "RPBE": 2.86}}, "lowest_route_along_[33-2]": {"hops_in_a_repeat": 23, "repeat_A": {"[1-10]": 5.64, "[33-2]": 6.23}, "highest_hop": 4, "migration_barrier_eV": {"r²SCAN": 3.67, "PBEsol": 3.4, "RPBE": 3.03}}}], "result": {"in the perfect crystal": {"migration_barrier_eV": {"r²SCAN": 2.18, "PBEsol": 1.99, "RPBE": 1.92}}, "along [1-10]": {"migration_barrier_eV": {"r²SCAN": 3.35, "PBEsol": 3.11, "RPBE": 2.86}}, "along [33-2]": {"migration_barrier_eV": {"r²SCAN": 3.67, "PBEsol": 3.4, "RPBE": 3.03}}, "segregation_energy_eV_negative_if_bound": {"r²SCAN": -3.04, "PBEsol": -3.0, "RPBE": -2.52}, "easiest_top_over_the_lowest_state_in_the_perfect_crystal_eV": {"r²SCAN": 0.31, "PBEsol": 0.11, "RPBE": 0.34}, "easiest_direction_less_the_perfect_crystal_eV": {"r²SCAN": 1.17, "PBEsol": 1.12, "RPBE": 0.93}, "agreement": "The methods agree on the sign. In r²SCAN, PBEsol and RPBE the migration barrier is higher along the boundary. They span 0.24 eV, or 21% of the largest.", "with_the_segregation_energy_counted": {"about": "That difference plus the segregation energy is the change in the activation energy of the flux that this defect carries, while it's dilute and in equilibrium with the perfect crystal. A strongly bound one soon fills its sites, and then gains less. Another defect may carry more.", "easiest_direction_less_the_perfect_crystal_eV": {"r²SCAN": -1.87, "PBEsol": -1.88, "RPBE": -1.59}, "agreement": "The methods agree on the sign. In r²SCAN, PBEsol and RPBE that flux has a lower activation energy along the boundary. They span 0.29 eV, or 15% of the largest."}, "log10_rates": {"about": "The common logarithm of (kT/h) exp(−E/kT), per second, with that migration barrier as E. The prefactor is assumed, and entropies and correlation are left out, so it may be off by a few powers of ten. It's for a defect that is already there.", "at_100_C": {"easiest direction": {"r²SCAN": -32.4, "PBEsol": -29.1, "RPBE": -25.7, "spread": 6.7}, "perfect crystal": {"r²SCAN": -16.6, "PBEsol": -14.0, "RPBE": -13.0, "spread": 3.6}}, "at_400_C": {"easiest direction": {"r²SCAN": -11.9, "PBEsol": -10.1, "RPBE": -8.3, "spread": 3.6}, "perfect crystal": {"r²SCAN": -3.2, "PBEsol": -1.8, "RPBE": -1.2, "spread": 2.0}}}}, "structures": {"of": "Ta in place of Si, with one Si vacancy, at the boundary, relaxed in r²SCAN", "cell_A": [[9.3966, 6.233, 0.0], [-5.638, 6.233, 0.0], [0.0, 0.0, 24.167]], "boundary_at_z_A": 12.08, "symbols": "Co Co Co Co Co Co Si Si Si Si Si Si Si Si Si Si Si Si Si Si Si Si Si Si Si Si Co Co Co Co Co Co Co Co Co Co Co Co Co Co Co Co Co Co Co Co Co Co Co Co Co Co Co Co Co Co Co Co Co Co Co Co Co Co Co Co Co Co Co Co Co Co Co Co Co Co Co Co Co Co Si Si Si Si Si Si Si Si Si Si Si Si Si Si Si Si Si Si Si Si Si Si Si Si Si Si Si Si Si Si Si Si Si Si Si Si Si Si Si Si Si Si Si Si Si Si Si Si Si Si Si Si Si Si Si Si Si Si Si Si Si Si Si Si Si Si Si Si Si Si Si Si Si Si Si Si Si Si Si Si Si Si Si Si Si Si Si Si Si Si Si Si Si Si Si Si Si Si Ta", "lowest_form_A": [[7.51, 2.23, 22.85], [1.81, 0.6, 24.09], [5.7, 0.65, 24.14], [9.39, 8.46, 22.85], [3.69, 6.83, 24.09], [7.58, 6.89, 24.14], [5.77, 3.02, 0.04], [1.75, 3.0, 0.04], [3.74, 4.72, 1.1], [7.53, 4.78, 1.14], [3.75, 0.21, 1.38], [7.53, 0.15, 1.49], [1.9, 6.19, 22.57], [3.75, 0.09, 22.69], [7.52, 4.69, 23.04], [3.75, 4.53, 23.04], [7.65, 9.26, 0.04], [3.63, 9.23, 0.04], [5.62, 10.95, 1.1], [9.41, 11.02, 1.14], [5.63, 6.44, 1.38], [9.41, 6.39, 1.49], [3.78, 12.42, 22.57], [5.63, 6.33, 22.69], [9.4, 10.92, 23.04], [5.63, 10.76, 23.04], [5.64, 4.11, 2.04], [1.87, 4.04, 2.06], [3.76, 1.2, 3.46], [7.51, 1.21, 3.49], [3.75, 4.62, 5.27], [7.52, 4.63, 5.29], [1.88, 1.74, 6.77], [5.62, 1.75, 6.79], [5.63, 5.16, 8.52], [1.87, 5.15, 8.55], [7.53, 2.31, 9.99], [3.7, 2.29, 10.08], [1.88, 4.0, 10.84], [7.55, 5.6, 12.02], [3.73, 5.64, 12.06], [3.73, 2.15, 14.0], [7.53, 2.19, 14.14], [5.64, 5.02, 15.53], [1.88, 5.02, 15.55], [5.62, 1.61, 17.31], [1.88, 1.61, 17.28], [7.52, 4.5, 18.79], [3.76, 4.47, 18.84], [3.76, 1.05, 20.58], [7.51, 1.07, 20.58], [1.85, 3.91, 22.08], [5.66, 3.96, 22.09], [7.52, 10.34, 2.04], [3.75, 10.28, 2.06], [5.64, 7.44, 3.46], [9.4, 7.44, 3.5], [5.64, 10.85, 5.28], [9.39, 10.86, 5.29], [3.75, 7.97, 6.73], [7.53, 7.99, 6.8], [7.51, 11.42, 8.56], [3.79, 11.4, 8.58], [9.45, 8.55, 10.09], [5.62, 8.46, 9.99], [3.75, 10.18, 10.78], [9.45, 11.91, 12.02], [5.57, 11.62, 12.07], [5.64, 8.31, 14.14], [9.43, 8.43, 14.01], [7.51, 11.27, 15.5], [3.77, 11.27, 15.53], [7.54, 7.85, 17.31], [3.76, 7.84, 17.35], [9.4, 10.73, 18.79], [5.64, 10.72, 18.82], [5.64, 7.29, 20.58], [9.4, 7.3, 20.58], [3.73, 10.14, 22.07], [7.54, 10.2, 22.09], [5.63, 1.8, 2.3], [1.88, 1.76, 2.3], [3.76, 3.49, 3.29], [7.51, 3.49, 3.31], [1.87, 5.18, 4.07], [5.64, 5.19, 4.08], [1.88, 0.64, 4.75], [5.63, 0.65, 4.76], [3.75, 2.31, 5.57], [7.5, 2.32, 5.57], [1.88, 4.04, 6.48], [5.63, 4.05, 6.46], [3.74, 5.72, 7.27], [7.54, 5.73, 7.3], [7.51, 1.17, 7.96], [3.74, 1.19, 8.03], [1.87, 2.81, 8.78], [5.6, 2.88, 8.77], [7.45, 4.62, 9.72], [3.82, 4.58, 9.7], [7.48, 0.04, 10.52], [5.64, 6.13, 10.61], [0.14, 0.07, 10.63], [5.62, 1.7, 10.95], [3.79, 3.35, 12.08], [7.59, 3.23, 12.12], [5.66, 1.53, 13.19], [5.65, 6.02, 13.46], [1.87, 6.08, 13.56], [3.76, 4.44, 14.37], [7.53, 4.49, 14.34], [5.6, 2.75, 15.34], [1.88, 2.7, 15.21], [7.52, 1.04, 16.12], [3.75, 1.06, 16.05], [7.53, 5.6, 16.78], [3.76, 5.58, 16.82], [5.63, 3.92, 17.62], [1.88, 3.9, 17.59], [7.51, 2.18, 18.5], [3.75, 2.18, 18.5], [5.64, 0.5, 19.31], [1.87, 0.51, 19.3], [1.87, 5.05, 20.02], [5.65, 5.05, 20.03], [7.51, 3.39, 20.75], [3.76, 3.34, 20.82], [1.95, 1.62, 21.76], [5.56, 1.65, 21.77], [7.52, 8.03, 2.3], [3.76, 8.0, 2.3], [5.65, 9.72, 3.29], [9.38, 9.72, 3.31], [3.76, 11.42, 4.07], [7.52, 11.42, 4.08], [3.76, 6.87, 4.73], [7.52, 6.89, 4.77], [5.65, 8.54, 5.57], [9.4, 8.55, 5.58], [3.76, 10.29, 6.47], [7.52, 10.29, 6.49], [5.63, 11.96, 7.28], [9.39, 11.96, 7.3], [9.42, 7.42, 8.03], [5.63, 7.4, 7.95], [3.77, 9.07, 8.69], [7.55, 9.12, 8.78], [9.31, 10.85, 9.76], [5.73, 10.78, 9.76], [7.42, 12.46, 10.67], [3.76, 7.78, 10.94], [7.53, 7.87, 10.94], [5.58, 9.33, 12.12], [9.36, 9.61, 12.08], [7.52, 7.72, 13.18], [3.75, 7.7, 13.23], [7.46, 12.31, 13.43], [3.82, 12.35, 13.51], [5.64, 10.64, 14.33], [9.39, 10.72, 14.34], [7.54, 8.98, 15.32], [3.78, 8.98, 15.37], [9.41, 7.3, 16.04], [5.64, 7.26, 16.16], [9.38, 11.83, 16.78], [5.65, 11.82, 16.79], [7.51, 10.16, 17.6], [3.77, 10.15, 17.62], [9.41, 8.42, 18.49], [5.65, 8.42, 18.51], [7.53, 6.74, 19.31], [3.75, 6.73, 19.33], [3.76, 11.29, 20.02], [7.52, 11.28, 20.02], [9.39, 9.62, 20.75], [5.65, 9.59, 20.81], [3.83, 7.86, 21.76], [7.44, 7.88, 21.77], [1.87, 1.62, 12.28]], "top_of_the_easiest_route_A": [[7.51, 2.23, 22.85], [1.81, 0.6, 24.09], [5.7, 0.65, 24.14], [9.39, 8.46, 22.85], [3.69, 6.83, 24.09], [7.58, 6.89, 24.14], [5.77, 3.02, 0.04], [1.75, 3.0, 0.04], [3.74, 4.72, 1.1], [7.53, 4.78, 1.14], [3.75, 0.21, 1.38], [7.53, 0.15, 1.49], [1.9, 6.19, 22.57], [3.75, 0.09, 22.69], [7.52, 4.69, 23.04], [3.75, 4.53, 23.04], [7.65, 9.26, 0.04], [3.63, 9.23, 0.04], [5.62, 10.95, 1.1], [9.41, 11.02, 1.14], [5.63, 6.44, 1.38], [9.41, 6.39, 1.49], [3.78, 12.42, 22.57], [5.63, 6.33, 22.69], [9.4, 10.92, 23.04], [5.63, 10.76, 23.04], [5.65, 4.11, 2.03], [1.87, 4.04, 2.06], [3.78, 1.2, 3.46], [7.52, 1.21, 3.49], [3.78, 4.62, 5.26], [7.54, 4.62, 5.26], [1.93, 1.72, 6.76], [5.66, 1.75, 6.78], [5.68, 5.18, 8.5], [1.93, 5.14, 8.5], [7.5, 2.31, 10.05], [3.83, 2.27, 10.1], [1.96, 4.0, 10.77], [7.64, 5.66, 12.02], [3.79, 5.62, 11.97], [3.78, 2.28, 14.15], [7.46, 2.19, 14.07], [5.63, 5.13, 15.52], [1.83, 5.07, 15.52], [5.61, 1.62, 17.25], [1.85, 1.61, 17.33], [7.5, 4.5, 18.8], [3.74, 4.49, 18.82], [3.76, 1.07, 20.57], [7.49, 1.07, 20.58], [1.85, 3.91, 22.08], [5.66, 3.96, 22.09], [7.53, 10.34, 2.04], [3.75, 10.28, 2.06], [5.65, 7.44, 3.46], [9.41, 7.44, 3.49], [5.66, 10.85, 5.26], [9.42, 10.85, 5.27], [3.77, 7.97, 6.75], [7.55, 7.98, 6.77], [7.55, 11.41, 8.51], [3.78, 11.38, 8.52], [9.49, 8.54, 10.0], [5.66, 8.52, 10.01], [3.76, 10.18, 10.76], [9.54, 11.84, 11.86], [5.49, 11.81, 11.97], [5.59, 8.32, 14.12], [9.38, 8.51, 14.14], [7.54, 11.22, 15.55], [3.76, 11.27, 15.55], [7.5, 7.85, 17.37], [3.72, 7.86, 17.33], [9.38, 10.73, 18.82], [5.62, 10.72, 18.85], [5.63, 7.29, 20.59], [9.39, 7.3, 20.6], [3.73, 10.14, 22.08], [7.54, 10.2, 22.1], [5.65, 1.8, 2.29], [1.89, 1.76, 2.3], [3.78, 3.48, 3.28], [7.51, 3.48, 3.29], [1.9, 5.18, 4.05], [5.66, 5.19, 4.06], [1.9, 0.64, 4.74], [5.65, 0.65, 4.76], [3.79, 2.31, 5.56], [7.53, 2.32, 5.56], [1.91, 4.03, 6.44], [5.66, 4.04, 6.46], [3.79, 5.72, 7.25], [7.56, 5.73, 7.26], [7.52, 1.18, 7.99], [3.81, 1.18, 8.02], [1.96, 2.83, 8.7], [5.66, 2.85, 8.8], [7.46, 4.6, 9.69], [3.9, 4.59, 9.7], [7.5, 0.06, 10.45], [5.7, 6.17, 10.58], [1.96, 1.51, 10.98], [5.66, 1.67, 11.46], [3.69, 3.26, 12.14], [7.64, 3.29, 12.12], [1.95, 1.4, 13.27], [5.66, 6.05, 13.41], [1.98, 5.98, 13.36], [3.76, 4.53, 14.36], [7.51, 4.5, 14.34], [5.66, 2.94, 15.34], [1.88, 2.79, 15.37], [7.54, 1.09, 16.14], [3.63, 1.06, 16.15], [7.51, 5.62, 16.81], [3.72, 5.6, 16.8], [5.62, 3.94, 17.62], [1.86, 3.93, 17.63], [7.47, 2.2, 18.5], [3.75, 2.19, 18.51], [5.63, 0.53, 19.29], [1.85, 0.51, 19.33], [1.87, 5.06, 20.03], [5.62, 5.06, 20.04], [7.5, 3.39, 20.76], [3.76, 3.36, 20.81], [1.95, 1.63, 21.76], [5.55, 1.65, 21.78], [7.53, 8.03, 2.3], [3.77, 8.0, 2.3], [5.65, 9.72, 3.28], [9.39, 9.72, 3.29], [3.77, 11.42, 4.05], [7.54, 11.42, 4.06], [3.78, 6.87, 4.74], [7.53, 6.88, 4.75], [5.66, 8.54, 5.56], [9.43, 8.55, 5.57], [3.78, 10.28, 6.44], [7.54, 10.28, 6.45], [5.66, 11.95, 7.27], [9.44, 11.95, 7.26], [9.44, 7.4, 7.96], [5.66, 7.42, 7.96], [3.76, 9.07, 8.69], [7.56, 9.12, 8.75], [9.38, 10.83, 9.67], [5.75, 10.84, 9.72], [9.42, 6.27, 10.5], [7.6, 12.39, 10.62], [3.78, 7.79, 10.93], [7.58, 7.94, 10.96], [5.58, 9.45, 12.12], [9.69, 9.4, 12.09], [7.51, 7.75, 13.19], [3.72, 7.72, 13.19], [8.27, 10.78, 13.47], [3.79, 12.37, 13.58], [5.65, 10.66, 14.35], [7.46, 8.94, 15.39], [3.73, 9.0, 15.34], [9.36, 7.3, 16.12], [5.62, 7.32, 16.18], [9.39, 11.8, 16.86], [5.63, 11.8, 16.81], [7.49, 10.15, 17.65], [3.75, 10.16, 17.63], [9.38, 8.42, 18.53], [5.61, 8.43, 18.53], [7.51, 6.74, 19.35], [3.74, 6.75, 19.33], [3.74, 11.29, 20.03], [7.51, 11.29, 20.04], [9.38, 9.62, 20.76], [5.64, 9.59, 20.82], [3.82, 7.86, 21.76], [7.43, 7.88, 21.79], [5.48, 0.52, 14.43]]}, "run_times": ["search for forms and paths on the learned potential PET-MAD (179 atoms): 7,685 s on 16 vCPUs (Intel Xeon).", "r²SCAN relaxations of forms, paths and saddles in the DFT code, 15 runs (179 atoms): 18 to 238 s each on one H100.", "force constants on the learned potential PET-MAD, from which DFT's optimiser starts, 12 runs (179 atoms): 76 to 787 s each on 8 vCPUs (AMD EPYC, Intel Xeon).", "search for forms and paths on the learned potential PET-MAD, 11 runs (95 to 179 atoms): 3 to 789 s each on 8 vCPUs (AMD EPYC, Intel Xeon).", "r²SCAN single point, with a search for lower electronic states, in the DFT code, 14 runs (179 to 180 atoms): 58 to 89 s each on one H100.", "PBEsol stresses of the perfect crystal, for its lattice, in the DFT code (3 atoms): 6 s on 16 vCPUs (AMD EPYC).", "PBEsol single point, with a search for lower electronic states, in the DFT code, 4 runs (179 to 180 atoms): 25 to 28 s each on one H100.", "RPBE stresses of the perfect crystal, for its lattice, in the DFT code (3 atoms): 6 s on 16 vCPUs (AMD EPYC).", "RPBE single point, with a search for lower electronic states, in the DFT code, 3 runs (179 atoms): 27 to 50 s each on one H100.", "RPBE single point, with a search for lower electronic states, in the DFT code (180 atoms): 26 s on one H200.", "r²SCAN relaxations of forms, paths and saddles in the DFT code, 4 runs (95 atoms): 314 to 634 s each on 8 vCPUs (AMD EPYC 9755).", "r²SCAN single point, with a search for lower electronic states, in the DFT code, 6 runs (95 to 96 atoms): 340 to 781 s each on 8 vCPUs (AMD EPYC, AMD EPYC 9755).", "PBEsol single point, with a search for lower electronic states, in the DFT code, 3 runs (95 to 96 atoms): 149 to 276 s each on 8 vCPUs (AMD EPYC, AMD EPYC 9755).", "RPBE single point, with a search for lower electronic states, in the DFT code, 3 runs (95 to 96 atoms): 137 to 271 s each on 8 vCPUs (AMD EPYC, AMD EPYC 9755)."]}